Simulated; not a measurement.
{"title": "H(g) + H* → H₂(g), at a surface N atom on H-covered InN(000-1)", "sort": "abstraction by a radical", "process": "epitaxy on InN from the vapour, or its doping, pretreatment or contamination", "equation": "H(g) + H* → H₂(g)", "surface": "H-covered InN(000-1): the face that ends in N. Three top atoms in four bear H. The site is a surface N atom. In the equation, * marks a group on the surface.", "molecules": ["atomic hydrogen"], "series": [{"series": "abstraction by a radical, as the crystal changes (reaction: H(g) + H* → H₂(g); face: (000-1); cover of the other sites: H)", "what_changes": "the crystal", "here": "InN, at a surface N atom, with one top atom in four uncovered"}, {"series": "abstraction by a radical, as the face changes (reaction: H(g) + H* → H₂(g); crystal: InN; cover of the other sites: H)", "what_changes": "the face", "here": "(000-1), at a surface N atom, with one top atom in four uncovered"}, {"series": "abstraction by a radical, as the reaction changes (crystal: InN; face: (000-1); cover of the other sites: H; at a surface N atom, with one top atom in four uncovered)", "what_changes": "the reaction", "here": "H(g) + H* → H₂(g)"}], "method": {"slab": "The slab has 8 atomic layers, and was built at the bulk's r²SCAN+rVV10 lattice constants. Its lowest two layers are held, as is the underside's ending of H on three dangling bonds in four and NH₃ on the fourth. The top's reconstruction and cover were chosen, and weren't tested against others. For this record DFT relaxed all but the 45 held atoms of the slab's 126 (In₄₈N₅₁H₂₇), in a periodic cell of 12.25 by 12.25 Å at 120° (1.30 nm²) that is 27.5 Å high.", "dft": "Plane-wave PAW DFT in our DFT code, with a cutoff of 510 eV (around which the plane waves fade out), a 2×2 mesh of k-points shifted from Γ by 0.5 and 0.5 of a step, Gaussian smearing of 0.02 eV and a dipole correction. Each gas is one molecule in a box, at the same cutoff. Structures were converged on r²SCAN+rVV10's own forces, to 0.03 eV/Å unless a doubt says otherwise, by our optimiser, in which a learned potential only chooses the next point. Each energy is then a single point with a search for lower electronic states, magnetic ones included. The values in HSE06-D3(BJ), rev-vdW-DF2 and RPBE are such single points on r²SCAN+rVV10's structures, and not those methods' own minima or saddles. RPBE has no dispersion term, so can put a state that dispersion binds, as it does a large adsorbed molecule, far too high.", "search": "Paths were searched with the potential PET-MAD (PET-MAD-S 1.6, learned from r²SCAN without spin), with D3(BJ) added. From 1 choice of reacting atoms it relaxed 96 poses with the bonds half made, tried to climb from 2 of them to saddles, and drove the bonds from 10 other starts, and found 11 paths, repeats included. 3 of the lowest paths were then tried in DFT. The record gives one that runs downhill from the gas if there is one, and otherwise the lowest, preferring those without side reactions. Each saddle has a negative curvature in DFT, and was followed down on both sides. A lower path, or another reaction altogether, may exist. Any barrier between the gas and the path's start wasn't searched for in DFT.", "zero_point_terms": "They are harmonic, from the vibrations of 6 atoms at and around the reacting bonds, with all the others held. Each is for r²SCAN+rVV10's own states, and needn't suit a method whose value is between others.", "warnings": "The optimiser's points go through the program's interface for dynamics, which can warn of a trajectory's energy whenever the search jumps to an unrelated structure. A real change of electronic state at a given structure shows against its single point, and is then listed as a doubt."}, "known_errors": ["This sort of step missed our check against measurements. Against 3 measured activation energies for an H atom to take hydrogen from silicon or diamond, with zero-point terms added and the lowest of our mechanisms for each, r²SCAN+rVV10 was off by 0.15 eV on average (131% of their mean size), and too low in each. Most of that error is diamond's, as silicon has almost no barrier.", "In 94 random steps of this kind, a second search with two to four times the tries found a path more than 0.1 eV lower, or one with no barrier, in 6, where barriers averaged 1.0 eV. Six slower ones hadn't ended, and neither search can find a mechanism that wasn't among its routes.", "On our structures, mostly of non-metals, VASP's single points repeated 133 of r²SCAN+rVV10's barriers to 0.008 eV on average (1% of their mean size), and 159 reaction energies to 0.012 eV (1%). A finer k-mesh moved such values by under 0.01 eV on average (under 1%), and by 0.17 eV at most.", "Energies are electronic ones, extrapolated to no smearing, with no zero-point, thermal or entropy terms and no spin–orbit coupling. They hold for this slab and coverage, and the slab's size wasn't varied for this case."], "doubts": ["Some of these results are doubtful; see the notes after them."], "reacting_bonds": {"site_and_mechanism": "the radical bonds to the H atom", "bonds_to_form": ["H127–H125"], "bonds_to_break": ["N6–H125"]}, "outcome": "One saddle was found on the path.", "values": [{"quantity": "barrier", "definition": "The energy of the saddle less that of the path's start.", "eV": {"r²SCAN+rVV10": 0.33, "HSE06-D3(BJ)": 0.36, "rev-vdW-DF2": 0.26, "RPBE": 0.18}, "agreement": "The slab's 3 methods with dispersion span 0.10 eV, or 30% of r²SCAN+rVV10's value.", "zero_point_term_to_add_eV": {"r²SCAN+rVV10": -0.11}}, {"quantity": "saddle's energy from the gas", "definition": "The energy of the saddle less that of the reactants apart. It's negative where the saddle lies below the gas's level.", "eV": {"r²SCAN+rVV10": 0.15, "HSE06-D3(BJ)": 0.35, "rev-vdW-DF2": 0.02, "RPBE": 0.23}, "agreement": "The slab's 3 methods with dispersion agree on the sign, and span 0.33 eV, or 220% of r²SCAN+rVV10's value. RPBE, without dispersion, has the same sign as r²SCAN+rVV10.", "zero_point_term_to_add_eV": {"r²SCAN+rVV10": -0.04}}, {"quantity": "reverse barrier", "definition": "The energy of the saddle less that of the path's end.", "eV": {"r²SCAN+rVV10": 0.19, "HSE06-D3(BJ)": 0.18, "rev-vdW-DF2": 0.17, "RPBE": 0.25}, "agreement": "The slab's 3 methods with dispersion span 0.02 eV, or 11% of r²SCAN+rVV10's value.", "zero_point_term_to_add_eV": {"r²SCAN+rVV10": -0.05}}, {"quantity": "largest rise", "definition": "Each method's own largest rise from one state to a later one, between the reactants and the products, among the states that it calculated. In r²SCAN+rVV10 it's from the path's start to the saddle.", "eV": {"r²SCAN+rVV10": 0.33, "HSE06-D3(BJ)": 0.36, "rev-vdW-DF2": 0.26, "RPBE": 0.23}, "agreement": "The slab's 3 methods with dispersion span 0.10 eV, or 30% of r²SCAN+rVV10's value.", "zero_point_term_to_add_eV": {"r²SCAN+rVV10": -0.11}}, {"quantity": "adsorption energy", "definition": "The energy of the path's start less that of the reactants apart. It's negative where the gas binds, before it reacts. Only places near the reacting sites were searched.", "eV": {"r²SCAN+rVV10": -0.18, "HSE06-D3(BJ)": -0.01, "rev-vdW-DF2": -0.24, "RPBE": 0.05}, "agreement": "The slab's 3 methods with dispersion agree on the sign, and span 0.23 eV, or 128% of r²SCAN+rVV10's value. RPBE, without dispersion, has the opposite sign to r²SCAN+rVV10.", "zero_point_term_to_add_eV": {"r²SCAN+rVV10": 0.06}}, {"quantity": "reaction energy", "definition": "The energy of the products apart less that of the reactants apart. It's negative where the step releases energy. The surface after was relaxed from this path's end, and may not be in its lowest form.", "eV": {"r²SCAN+rVV10": 0.03, "HSE06-D3(BJ)": 0.26, "rev-vdW-DF2": -0.08, "RPBE": -0.05}, "agreement": "The slab's 3 methods with dispersion disagree on the sign, and span 0.34 eV.", "zero_point_term_to_add_eV": {"r²SCAN+rVV10": -0.04}}, {"quantity": "reaction energy before anything leaves", "definition": "The energy of the path's end less that of the reactants apart.", "eV": {"r²SCAN+rVV10": -0.04, "HSE06-D3(BJ)": 0.17, "rev-vdW-DF2": -0.14, "RPBE": -0.02}, "agreement": "The slab's 3 methods with dispersion disagree on the sign, and span 0.31 eV.", "zero_point_term_to_add_eV": {"r²SCAN+rVV10": 0.01}}, {"quantity": "desorption energy of what leaves", "definition": "The energy of the products apart less that of the path's end. It includes the surface's relaxation afterwards, and no barrier to it was searched for.", "eV": {"r²SCAN+rVV10": 0.07, "HSE06-D3(BJ)": 0.09, "rev-vdW-DF2": 0.07, "RPBE": -0.03}, "agreement": "The slab's 3 methods with dispersion agree on the sign, and span 0.02 eV.", "zero_point_term_to_add_eV": {"r²SCAN+rVV10": -0.05}}], "rate_constants": {"about": "log₁₀ of rates in s⁻¹ over one saddle at one site, by harmonic transition-state theory. Each takes its method's energies, and r²SCAN+rVV10's quantum vibrations of the atoms that the zero-point terms cover, with those under 50 cm⁻¹ raised to that. The spread is that of the methods with dispersion. It isn't the whole error, since tunnelling, other paths, anharmonic motion and the other atoms' entropy are left out. None is given where a barrier is too low for the theory, or from a molecule that the method binds by under 3kT. They haven't been checked against measurements, and aren't rates of growth or etching.", "tables": [{"of": "From the gas over the saddle. It's for a free site and an ideal gas at 1 Torr, and holds while adsorbed molecules mostly desorb again. None is given where they would mostly fill the site.", "rates": [{"celsius": 400, "log10_per_second": {"r²SCAN+rVV10": 4.8, "HSE06-D3(BJ)": 3.3, "rev-vdW-DF2": null, "RPBE": 4.2}}, {"celsius": 550, "log10_per_second": {"r²SCAN+rVV10": 5.0, "HSE06-D3(BJ)": 3.8, "rev-vdW-DF2": null, "RPBE": 4.5}}, {"celsius": 700, "log10_per_second": {"r²SCAN+rVV10": 5.1, "HSE06-D3(BJ)": 4.1, "rev-vdW-DF2": null, "RPBE": 4.6}}]}, {"of": "From the path's start over the saddle. The molecule can desorb instead, so this doesn't rank gases by how readily they react.", "rates": [{"celsius": 400, "log10_per_second": {"r²SCAN+rVV10": null, "HSE06-D3(BJ)": null, "rev-vdW-DF2": 11.9, "RPBE": null}}]}]}, "notes": ["Where two minima follow each other on the path, the saddle between them wasn't located. They can differ in conformation or in bonding.", "In the potential, 1 of the 11 paths that were found reached the product with no saddle."], "states": {"about": "All of these are r²SCAN+rVV10's, unless a key names another method. An atom's number is its place in the cell, and a bonded neighbour is any atom within about 1.3 times the sum of the covalent radii, which at a saddle can be a mere contact. Energies count from the surface before the step, with any arriving gas far away. An imaginary wavenumber is from DFT's curvature along a direction that the optimiser's model gave, so its size is a lower limit. Stiff vibrations are the harmonic ones above 1300 cm⁻¹, of the atoms around the reacting bonds alone. Atoms' moments are Hirshfeld's. A slab's gap and edges are those of the whole thin slab at its k-points, surface states and underside included, so they aren't the material's own. Those points omit Γ, so they can overstate even the slab's gap, and serve only to compare states. Where a molecule has no bound empty level, its LUMO is a state of its box. The dipole is the whole cell's, and is positive where its positive end is on top.", "in_order": [{"state": "the surface before the step", "is": "a minimum", "lengths_Å": {"N6–H125": 1.02}, "stiff_vibrations_per_cm": [3434], "bonded_neighbours_Å": {"N6": "H125 1.02, In17 2.16, In16 2.17, In20 2.17", "H125": "N6 1.02"}, "bader_charges_e": {"N6": -1.41, "H125": 0.34}, "gap_eV": {"r²SCAN+rVV10": 1.37, "HSE06-D3(BJ)": 1.98}, "band_edges_from_the_vacuum_eV": {"r²SCAN+rVV10": {"highest_filled": -4.44, "lowest_empty": -3.08}, "HSE06-D3(BJ)": {"highest_filled": -4.82, "lowest_empty": -2.84}}, "dipole_e_Å": 0.2}, {"state": "the arriving gas", "is": "an atom of H", "bonded_neighbours_Å": {"H127": "none"}, "bader_charges_e": {"H127": 0.0}, "moments_muB": {"molecule": 1.0, "H127": 1.0}}, {"state": "the path's start", "is": "a minimum", "energy_eV": -0.18, "lengths_Å": {"H127–H125": 2.19, "N6–H125": 1.02}, "stiff_vibrations_per_cm": [3428], "bonded_neighbours_Å": {"N6": "H125 1.02, In17 2.17, In20 2.17, In16 2.17", "H125": "N6 1.02", "H127": "none"}, "bader_charges_e": {"N6": -1.39, "H125": 0.34, "H127": -0.11}, "moments_muB": {"cell": 1.0, "H127": 0.61}, "gap_eV": {"r²SCAN+rVV10": 0.75, "HSE06-D3(BJ)": 1.38}, "dipole_e_Å": 0.11}, {"state": "the saddle", "is": "a saddle", "energy_eV": 0.15, "lengths_Å": {"H127–H125": 0.86, "N6–H125": 1.37}, "angles_deg": {"N6–H125–H127": 179}, "imaginary_wavenumber_per_cm": 909, "stiff_vibrations_per_cm": [2212], "bonded_neighbours_Å": {"N6": "In17 2.15, In20 2.16, In16 2.16", "H125": "H127 0.86", "H127": "H125 0.86"}, "bader_charges_e": {"N6": -1.23, "H125": 0.17, "H127": -0.09}, "moments_muB": {"cell": 1.0, "N6": 0.52, "H127": 0.28}, "gap_eV": {"r²SCAN+rVV10": 0.76, "HSE06-D3(BJ)": 1.5}, "dipole_e_Å": 0.06}, {"state": "intermediate 1", "is": "a minimum", "energy_eV": -0.04, "lengths_Å": {"H127–H125": 0.75, "N6–H125": 2.38}}, {"state": "the path's end", "is": "a minimum", "energy_eV": -0.04, "lengths_Å": {"H127–H125": 0.75, "N6–H125": 2.57}, "stiff_vibrations_per_cm": [4357], "bonded_neighbours_Å": {"N6": "In17 2.13, In20 2.14, In16 2.14", "H125": "H127 0.75", "H127": "H125 0.75"}, "bader_charges_e": {"N6": -1.16, "H125": 0.01, "H127": -0.01}, "moments_muB": {"cell": 1.0, "N6": 0.76}, "gap_eV": {"r²SCAN+rVV10": 0.7, "HSE06-D3(BJ)": 1.5}, "dipole_e_Å": 0.11}, {"state": "the surface after the step", "is": "a minimum", "bonded_neighbours_Å": {"N6": "In17 2.13, In20 2.14, In16 2.14"}, "bader_charges_e": {"N6": -1.16}, "moments_muB": {"cell": 1.0, "N6": 0.77}, "gap_eV": {"r²SCAN+rVV10": 0.72, "HSE06-D3(BJ)": 1.53}, "band_edges_from_the_vacuum_eV": {"r²SCAN+rVV10": {"highest_filled": -4.55, "lowest_empty": -3.83}, "HSE06-D3(BJ)": {"highest_filled": -4.91, "lowest_empty": -3.38}}, "dipole_e_Å": 0.11}, {"state": "the leaving gas", "is": "a molecule of H₂", "lengths_Å": {"H127–H125": 0.74}, "stiff_vibrations_per_cm": [4428], "bonded_neighbours_Å": {"H125": "H127 0.74", "H127": "H125 0.74"}, "bader_charges_e": {"H125": 0.0, "H127": 0.0}, "homo_lumo_gap_eV": {"r²SCAN+rVV10": 10.91, "HSE06-D3(BJ)": 11.49}}]}, "structures": {"about": "Positions in Å of the reacting groups and the atoms that hold them, with the vacuum along +z. The slab is periodic in its plane, so two bonded atoms may be printed a cell apart. The minima and saddles are r²SCAN+rVV10's.", "the path's start": "N6 4.13 3.54 17.65; In16 5.07 1.69 17.03; In17 2.04 3.54 17.08; In20 5.07 5.39 17.03; H125 4.14 3.54 18.68; H127 2.05 3.52 19.33", "the saddle": "N6 4.10 3.54 17.55; In16 5.08 1.68 17.04; In17 2.02 3.54 16.99; In20 5.08 5.40 17.04; H125 4.06 3.54 18.92; H127 4.03 3.54 19.78", "the path's end": "N6 4.10 3.54 17.44; In16 5.08 1.67 17.05; In17 2.02 3.54 16.99; In20 5.08 5.41 17.05; H125 5.14 3.52 19.79; H127 5.38 3.49 20.50"}, "notes_on_the_results": {"doubts": ["Another proposed path, which might be lower, came to nothing in DFT. It reacted in another way first."]}, "run_times": ["relaxations with the learned potential PET-MAD and D3(BJ) (126 atoms): 24 s on 8 vCPUs (Intel Xeon).", "search for the step's paths with the learned potential PET-MAD and D3(BJ) (127 atoms): 551 s on 16 vCPUs (AMD EPYC).", "r²SCAN+rVV10 relaxation in our DFT code, with the learned potential PET-MAD choosing the steps, 3 runs (125 to 127 atoms): 94 to 2,345 s each on 16 vCPUs (AMD EPYC, Intel Xeon).", "r²SCAN+rVV10 single point in our DFT code, with a search for lower electronic states, 7 runs (125 to 127 atoms): 209 to 846 s each on 16 vCPUs (AMD EPYC, Intel Xeon, Intel Xeon 6975P-C).", "r²SCAN+rVV10 relaxation of a molecule in our DFT code, with the learned potential PET-MAD choosing the steps, 2 runs (1 to 2 atoms): 9 to 35 s each on 8 vCPUs (AMD EPYC).", "r²SCAN+rVV10 single point of a molecule in our DFT code, with a search for lower electronic states, 2 runs (1 to 2 atoms): 27 to 34 s each on 8 vCPUs (AMD EPYC, AMD EPYC 9755).", "r²SCAN+rVV10 search for saddles and their ends in our DFT code, with the learned potential PET-MAD choosing the steps (127 atoms): 17,181 s on 16 vCPUs (AMD EPYC).", "rev-vdW-DF2 single point of a molecule in our DFT code, with a search for lower electronic states, 2 runs (1 to 2 atoms): 10 to 15 s each on 8 vCPUs (AMD EPYC, AMD EPYC 9755).", "RPBE single point of a molecule in our DFT code, with a search for lower electronic states, 2 runs (1 to 2 atoms): 7 to 12 s each on 8 vCPUs (AMD EPYC, Intel Xeon).", "HSE06-D3(BJ) single point of a molecule in our DFT code, with a search for lower electronic states, 2 runs (1 to 2 atoms): 8 to 20 s each on 8 vCPUs (AMD EPYC, Intel Xeon).", "rev-vdW-DF2 single point in our DFT code, with a search for lower electronic states (126 atoms): 90 s on 16 vCPUs (AMD EPYC).", "RPBE single point in our DFT code, with a search for lower electronic states (126 atoms): 94 s on 16 vCPUs (AMD EPYC).", "HSE06-D3(BJ) single point in our DFT code, with a search for lower electronic states (126 atoms): 34 s on one H100.", "rev-vdW-DF2 single points on 4 structures in our DFT code, with a search for lower electronic states (127 atoms): 2,648 s on 16 vCPUs (Intel Xeon).", "RPBE single points on 4 structures in our DFT code, with a search for lower electronic states (127 atoms): 1,969 s on 16 vCPUs (Intel Xeon).", "HSE06-D3(BJ) single points on 4 structures in our DFT code, with a search for lower electronic states (127 atoms): 104 s on one H100.", "r²SCAN+rVV10 force constants by finite differences in our DFT code, 5 runs (125 to 127 atoms): 796 to 4,497 s each on 16 vCPUs (AMD EPYC, Intel Xeon).", "r²SCAN+rVV10 force constants by finite differences in our DFT code, 2 runs (1 to 2 atoms): 24 to 47 s each on 8 vCPUs (AMD EPYC, AMD EPYC 9755)."]}